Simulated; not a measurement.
{"formula": "SrBiO(AsO4)", "space_group": "P-1", "property": "large polarons", "method": {"name": "r²SCAN, by Fröhlich's model and Feynman's solution of it, from the band masses, the Born charges and the vibrations at Γ", "program": "dft", "known_error": "In our tests on six simple semiconductors and halides, the electrons' coupling lay within 20% of the value that follows from measurements in five (listed by Devreese, arXiv:cond-mat/0004497) and was half of it in CuCl (whose measured phonon we took from memory), and holes, edges of d or f bands and compounds of Pb, Bi or Po weren't tested."}, "notes": ["Spin–orbit coupling is left out. Where an edge is made of the levels of Bi or As, other than s levels, it can change that carrier's mass severalfold, and the other values change with the mass.", "Masses are in electron masses, at the polar phonons' energy from each band edge, and α is the Fröhlich coupling. The model leaves out short-range forces, which can trap a carrier whatever its α.", "Here k is in the reciprocal vectors of the cell that is given.", "The remaining notes are on the crystal's structure and ground state.", "With spin–orbit coupling a gap in r²SCAN is usually too narrow, so it needn't be nearer the real one than the gap without."], "caution": "Some of these results are doubtful; see the notes after them.", "values": {"electron_frohlich_coupling": 2.88, "electron_polaron_binding_meV": 149, "electron_polaron_mass_m_e": 1.4, "hole_frohlich_coupling": 4.19, "hole_polaron_binding_meV": 223, "hole_polaron_mass_m_e": 4.9, "mean_longitudinal_polar_phonon_meV": 50}, "structure": {"cell": {"a": 5.859, "b": 7.063, "c": 7.11, "alpha": 105.67, "beta": 110.55, "gamma": 100.45}, "sites": [["Sr", "2i", 0.1816, 0.115, 0.3287], ["Bi", "2i", 0.4087, 0.7448, 0.9646], ["As", "2i", 0.1802, 0.656, 0.3672], ["O", "2i", 0.0433, 0.226, 0.6315], ["O", "2i", 0.0533, 0.4061, 0.2003], ["O", "2i", 0.2602, 0.9941, 0.969], ["O", "2i", 0.3716, 0.6666, 0.6154], ["O", "2i", 0.3885, 0.8006, 0.3034]], "relaxed_in": "r²SCAN", "starting_structure": "a guess, made by putting other elements into another crystal's structure, and relaxing or resizing it with learned potentials"}, "ground_state": {"method": "r²SCAN", "program": "dft", "energy_above_hull_meV_per_atom": 0, "magnetic_order": "none"}, "notes_on_the_results": {"notes": ["ε∞ is 3.63 and ε₀ is 11.8, and 1/ε∞ − 1/ε₀, as a mean over directions, is 0.188. The longitudinal polar modes that screen most lie between 23 and 107 meV. One mean stands for them only roughly.", "Electrons, at the zone-boundary point k = (0.5, 0, −0.5): the conductivity mass is 0.75, and α uses ⟨√m⟩² = 0.78. Summed over the polar modes, α is 2.88, and with a mean phonon of 50 meV the length √(ħ/2mω) is 9.9 Å. The polaron is bound by 149 meV, and its mass is 1.4. Another valley at the zone-boundary point k = (0, 0, 0.5), 0.10 eV further from the gap, is left out.", "Holes, at the zone-boundary point k = (0.5, 0, −0.5): the conductivity mass is 1.5, and α uses ⟨√m⟩² = 1.7. Summed over the polar modes, α is 4.19, and with a mean phonon of 50 meV the length √(ħ/2mω) is 6.8 Å. The polaron is bound by 223 meV, and its mass is 4.9. By direction and band, the masses run from about 1.0 to 3.9 or more, so one mass stands for them only roughly.", "The remaining notes are on the crystal's structure and ground state.", "Without spin–orbit coupling, a wide gap in r²SCAN of an oxide of Bi is typically within about 10% of the measured edge of absorption."]}, "run_times": {"this_property": ["r²SCAN DFPT Γ-point phonons, permittivity and Born charges with their ground state (16 atoms, 36 k-points, further k-points of its own for the field's response): 42 s on 16 vCPUs (AMD EPYC).", "r²SCAN single point with band energies (16 atoms, 36 k-points, bands at 189 k-points): 12 s on 16 vCPUs (AMD EPYC).", "r²SCAN single point with band energies, 6 runs (16 atoms, 36 k-points): from 12 s (bands at 1 k-point) to 17 s (bands at 15 k-points) on 4 vCPUs (AMD EPYC), summing to 93 s.", "Together these used 21 vCPU-minutes."]}}